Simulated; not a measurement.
{"formula": "La5Sb2AsN", "space_group": "P4/mmm", "property": "Bader charges", "method": {"name": "r²SCAN+rVV10, with Bader's analysis of the density", "program": "our DFT code", "known_error": "In our tests on over 100 crystals, our DFT code's and VASP's mean charges of an element differed by 0.01 e in the median, and by about 0.3 e at most, in perchlorates, where our DFT code's match a calculation with all the electrons."}, "notes": ["Sites are numbered by element in the order of the structure's list, and are given only where an element's atoms differ by 0.05 e or more.", "A Bader charge is not an oxidation state: in a salt it's usually smaller, and in an alloy it also counts how the atoms share the space.", "Our own script averages the atoms' charges, and gives any maximum of the density on a bond between two like atoms of a non-metal or metalloid to those atoms.", "Electrons between the atoms, as in an electride, count as an atom's unless the density has a maximum there.", "The values leave out spin–orbit coupling."], "caution": "The crystal's structure or ground state is in some doubt; see the notes after the results.", "values": {"mean_charges_e": {"La": 1.45, "Sb": -1.82, "As": -1.86, "N": -1.77}, "charges_of_unlike_sites_e": {"La1": 1.61, "La2": 1.35, "La3": 1.49}, "mean_basin_volumes_Å3": {"La": 24.6, "Sb": 44.3, "As": 42.5, "N": 14.7}}, "structure": {"cell": {"a": 4.751, "c": 11.902}, "sites": [["La", "1a", 0, 0, 0], ["La", "2e", 0, 0.5, 0.5], ["La", "2h", 0.5, 0.5, 0.244], ["Sb", "2g", 0, 0, 0.2857], ["As", "1c", 0.5, 0.5, 0], ["N", "1d", 0.5, 0.5, 0.5]], "relaxed_in": "r²SCAN+rVV10", "starting_structure": "a calculated one from the Alexandria database"}, "ground_state": {"method": "r²SCAN+rVV10", "program": "our DFT code", "energy_above_hull_meV_per_atom": 103, "magnetic_order": "none", "kind_of_order_is_decided_in_this_method": false}, "notes_on_the_results": {"notes": ["The remaining notes are on the crystal's structure and ground state.", "The magnetic order is undecided, since the lowest states are too close to rank with confidence."]}, "run_times": {"this_property": ["Our DFT code, r²SCAN+rVV10 single point with Bader charges (9 atoms, 384 k-points): 43 s on 4 vCPUs (Intel Xeon)."]}}